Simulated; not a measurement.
{"step": "Cu(P(CH3)3)(Cp)* → Cu(Cp)* + P(CH3)3*", "covered_by": "Cu*, 40 in the cell, or 21.9 a nm²", "abbreviations": {"Cp": "cyclopentadienyl, C5H5"}, "face": "θ-CuAl₂(001)", "about": "Part of a network of reactions for the thermal atomic layer deposition of CuAl2 on itself. The slab was cut from the crystal at rev-vdW-DF2's lattice (a = 6.044, c = 4.870 Å), and is 7.1 Å thick, with its lowest 55% of atoms held and Al outermost. In rev-vdW-DF2 it had the lowest surface energy of 29 endings of 9 low-index faces that aren't polar, each in its smallest cell, at chemical potentials midway between those of the film's equilibria with its two neighbouring solids. In rev-vdW-DF2's tests of this slab with Cl, CO and an adatom, a finer k-mesh than the energies' moved an energy of adsorption by up to 0.07 eV (5.8%), a wider cell (where the site was the same) by 0.02 eV (1.8%), and more held layers by 0.10 eV (8.0%), where the percentages are of those energies' mean size. The film is taken to be this form of the crystal, though it may grow in another, or be amorphous.", "method": "Plane-wave PAW DFT in our DFT code. rev-vdW-DF2 made the structures and vibrations, from starts that learned potentials proposed, and r²SCAN+rVV10, optB88-vdW and RPBE are single points on those structures. optB88-vdW is close kin to rev-vdW-DF2, so their agreement shows little. RPBE has no dispersion, so it binds large fragments too weakly, to the slab and to each other. A star marks what is adsorbed. Energies are electronic, with no zero-point energy unless they say so. PET-MAD ran with D3 dispersion. The slab is Al80Cu30, with its lowest 60 atoms held, in a cell of 1.83 nm² by 27.5 Å, with a dipole correction. Its k-mesh is 2×2 shifted for structures and 3×3 for energies, which are extrapolated from a Gaussian smearing of 0.2 eV. Each energy had a search for lower electronic states. rev-vdW-DF2's also tested for a magnet, and the other methods have spin only where it found one. In a bond or a structure the slab's atoms are marked (s) and the layer's (l), and z is from the slab's highest atom under the layer alone. Atoms count as bonded within 1.22 times the sum of their covalent radii plus 0.1 Å, and hollows of different stacking aren't told apart. Wavenumbers are with the slab held still, so by the reduced mass the stretch of a bond to one of its atoms is too low, by up to about half where that atom is much the lighter. The layer is held still too, so the stretch of a heavy atom's bond to one of its light atoms can be several times too low. The layer serves as the surface. Its atoms stay near their places in the lowest arrangement found in which all touch the slab, and none of the slab's moves by over about 1.8 Å. Each energy is taken against that layer alone. Whatever the equation names is added to the whole layer. Whether such a layer would form, or last at a process's temperature, isn't tested here. Each reactant and product is at its lowest found, in a cell of its own with the whole layer.", "the_layer_alone_in_rev-vdW-DF2": {"copies_by_their_bonds": {"Cu to 1 Al": 15, "Cu to 4 Al": 12, "Cu to 6 Al and 2 Cu": 3, "Cu to 2 Al": 3, "Cu to 3 Al and 1 Cu": 2, "Cu to 3 Al": 2, "Cu to 7 Al and 2 Cu": 1, "Cu to 6 Al and 1 Cu": 1, "Cu to 6 Al": 1}, "contacts_of_bonding_length_between_copies": {"Cu–Cu": 100}, "it_rebuilds_the_face": "It moves atoms of the slab by up to about 1.6 Å."}, "search": "The learned potential PET-MAD began 18 scans and 40 guesses with the bonds half made, and refined the lowest. DFT tried 2 of its lowest paths, and a lower one may exist. Moves between sites are taken to be faster than the step.", "known_errors": ["Against 15 barriers of small molecules on Ru, Rh, Ir and NiAl, derived from measurements (three are those of functionals that match molecular beams, one of them RPBE), the mean absolute error was 0.41 eV (46% of the mean size) in rev-vdW-DF2, 0.50 (55%) in r²SCAN+rVV10, 0.35 (39%) in optB88-vdW and 0.16 (18%) in RPBE. On average rev-vdW-DF2 put the 7 from the gas 0.56 eV (77%) too low, the 5 splittings on the surface 0.29 eV (31%) too low and the 3 recombinations 0.28 eV (22%) too high. In rev-vdW-DF2, 29 differences between them of over 0.2 eV (0.87 on average) were 58% off, and 86% had the right sign. So rev-vdW-DF2 missed our pass mark (0.2 eV and 25%, with differences under 50% off and 85% right in sign). RPBE met it. Trends between faces are barely tested. No measured case had a halogen, a precursor or a large ligand, or was on Mo or a silicide.", "In all 26 whole reactions that were checked against tabulated enthalpies (of metal halides, carbonyls and RuO₄), all four methods put the way from the gaseous precursor to the film too far uphill, by a mean 1.6 to 1.9 eV a molecule (47% to 57% of the mean size). Their spread doesn't show this error, and how it's shared among the steps is unknown.", "That check is of clean faces. Among spectators only two values were checked, water's binding among O on Ru and CO's barrier to burning among O on Rh (with 0.44 of a layer, against the measured 0.5), and the mean absolute error was 0.18 eV (20% of the mean size) in rev-vdW-DF2, 0.33 (37%) in r²SCAN+rVV10, 0.18 (21%) in optB88-vdW and 0.27 (30%) in RPBE. These are too few for a pass.", "A lower arrangement may exist. A fragment that is no step's reactant has seldom had such a start.", "Of 161 random states and tops on covered faces, a search twice as long from another seed found one lower by over 0.1 eV for 29 (18%), by 1.12 eV at most, and only a higher one for 25. It found one for 1 of the 2 that had none.", "In 14 random cases with no spin in the narrower cells, VASP's r²SCAN+rVV10 gave the saddles' heights over their two ends within 0.008 eV of this program's on average (1.0% of their mean size), and 0.04 eV at worst."], "outcome": "The top is a saddle that was converged on DFT's forces, with a negative curvature along its mode. DFT relaxations from its two sides gave the structures before and after it. Those could stop at 0.05 eV/Å, so either may be a shelf and no true minimum.", "top_above_the_reactants_eV": {"covered": {"rev-vdW-DF2": 0.18, "r²SCAN+rVV10": 0.14, "optB88-vdW": 0.2, "RPBE": 0.23, "range": "0.09 eV, 48% of their mean size (0.06 eV without RPBE)"}, "clean": {"rev-vdW-DF2": 0.35, "r²SCAN+rVV10": 0.39, "optB88-vdW": 0.36, "RPBE": 0.41}}, "top_above_the_free_molecule_eV": {"covered": {"rev-vdW-DF2": -2.45, "r²SCAN+rVV10": -2.97, "optB88-vdW": -2.55, "RPBE": -0.58, "range": "2.39 eV, 112% of their mean size (0.52 eV without RPBE)", "signs": "agree"}, "clean": {"rev-vdW-DF2": -1.41, "r²SCAN+rVV10": -1.39, "optB88-vdW": -1.58, "RPBE": -0.05}}, "rise_of_the_top_from_the_clean_face_eV": {"rev-vdW-DF2": -1.04, "r²SCAN+rVV10": -1.59, "optB88-vdW": -0.97, "RPBE": -0.52, "range": "1.07 eV, 104% of their mean size (0.62 eV without RPBE)", "signs": "agree"}, "rates": {"about": "By transition-state theory, at kT/h over the highest in free energy of the top and the two sides, with no tunnelling, diffusion or count of equivalent paths. Where two fragments meet, a constant is per site, and is to be multiplied by both coverages. The adsorbate's atoms vibrate harmonically on a rigid slab, with imaginary modes and those under 50 cm⁻¹ raised to that, which understates the entropy of what is loosely bound. They leave out the layer's own vibrations and the entropy of its arrangements. The products apart have no energy here, so no rise to them is counted.", "°C": [200, 300, 400], "forward": {"rev-vdW-DF2_zero_point_change_to_the_top_eV": -0.01, "rev-vdW-DF2_prefactor_over_the_top_at_300_°C_per_s": "1.5e+12", "log10_rate_constant_per_s": {"rev-vdW-DF2": [10.4, 10.7, 10.9], "r²SCAN+rVV10": [10.7, 11.0, 11.2], "optB88-vdW": [10.1, 10.5, 10.7], "RPBE": [9.8, 10.2, 10.5], "range": [0.9, 0.8, 0.7], "range_without_RPBE": [0.6, 0.5, 0.5]}}, "from_the_gas": {"about": "Of an ideal gas that is trapped at every collision, and then either leaves or takes this step, on 15 sites a nm².", "collisions_per_site_and_s_at_10_Pa": [5600.0, 5100.0, 4700.0], "log10_chance_per_collision": {"rev-vdW-DF2": [0.0, 0.0, 0.0], "r²SCAN+rVV10": [0.0, 0.0, 0.0], "optB88-vdW": [0.0, 0.0, 0.0], "RPBE": [-0.5, -1.3, -1.9], "range": [0.5, 1.3, 1.9], "range_without_RPBE": [0.0, 0.0, 0.0]}}}, "in_rev-vdW-DF2": {"apart": {"Cu(P(CH3)3)(Cp)*": "Cu to 4 Cu; C to 1 Cu (×3)"}, "along_the_path": {"before": {"eV_against_the_top_on_the_structures_mesh": -0.2, "parting_Cu1–P6_Å": 2.27, "bonded": "Cu to 3 Cu; C to 1 Cu (×3)"}, "top": {"eV_against_the_top_on_the_structures_mesh": 0.0, "parting_Cu1–P6_Å": 2.43, "bonded": "Cu to 4 Cu; P to 1 Cu; C to 1 Cu (×3)"}, "after": {"eV_against_the_top_on_the_structures_mesh": -0.15, "parting_Cu1–P6_Å": 3.13, "bonded": "Cu to 4 Cu; P to 1 Cu; C to 1 Cu (×3)"}}, "at_the_top": {"bonds_to_the_slab_Å": {"Cu1–Cu(l)": [2.38, 2.44, 2.5, 2.69], "P6–Cu(l)": [2.58], "C15–Cu(l)": [2.26], "C21–Cu(l)": [2.27], "C23–Cu(l)": [2.28]}, "own_bonds_Å": {"Cu1–P6": 2.43, "C2–P6": 1.84, "P6–C7": 1.84, "P6–C11": 1.84, "Cu1–C17": 2.31, "C15–C17": 1.42, "Cu1–C19": 2.12, "C17–C19": 1.43, "C19–C21": 1.44, "C15–C23": 1.44, "C21–C23": 1.42}, "bader_charge_e": -0.02, "bader_charges_e": {"Cu1": 0.2, "C2": -0.51, "P6": 1.43, "C7": -0.51, "C11": -0.5, "C15": -0.13, "C17": -0.1, "C19": -0.14, "C21": -0.12, "C23": -0.11}, "work_function_eV": {"the_layer_alone": 4.74, "with_it": 3.94}, "wavenumbers_cm-1": "26i 49 57 64 74 80 90 118 138 143 147 168 179 204 210 224 230 247 275 281 319 579 585 632 684 690 701 721 739 775 802 809 820 827 837 844 924 930 935 972 986 1032 1040 1076 1233 1260 1265 1286 1320 1327 1381 1385 1391 1396 1398 1404 1415 1424 2918 2918 2947 2993 3004 3022 3027 3034 3050 3096 3100 3111 3120 3130", "structure_Å": "Cu1 0.00 0.00 3.64; C2 -1.94 2.00 5.06; H3 -2.16 0.97 5.37; H4 -2.22 2.70 5.86; H5 -2.55 2.22 4.16; P6 -0.16 2.21 4.62; C7 0.70 2.08 6.25; H8 0.57 1.08 6.68; H9 1.77 2.26 6.10; H10 0.30 2.82 6.95; C11 -0.13 4.04 4.42; H12 -0.57 4.51 5.32; H13 -0.71 4.33 3.54; H14 0.90 4.39 4.28; C15 1.82 -2.30 4.40; H16 2.88 -2.56 4.29; C17 1.33 -1.17 5.11; H18 1.96 -0.39 5.53; C19 -0.08 -1.33 5.30; H20 -0.70 -0.77 6.00; C21 -0.45 -2.60 4.72; H22 -1.41 -3.08 4.86; C23 0.72 -3.20 4.18; H24 0.81 -4.22 3.83; Cu(l) 1.07 1.73 2.40; Cu(l) -0.27 -0.14 1.22; Cu(l) 1.90 -1.13 2.47; Cu(l) -0.52 -2.36 2.46"}}, "doubts": ["Some of these results are doubtful; see the notes after them."], "notes_on_the_results": {"doubts": ["Cu(P(CH3)3)(Cp)* has a ring that lies on the surface, and holds its Cu by only one carbon, so it's well on the way to splitting.", "On PET-MAD 22 of 112 starts of Cu(P(CH3)3)(Cp)* broke up, so it may split as it lands. Its state is only the lowest that stayed whole.", "The layer itself may not last. In rev-vdW-DF2 a structure of it in which one of the slab's atoms left its site lay 0.98 eV lower, and was set aside."]}, "run_times": ["a search for a fragment's layers with the learned potential PET-MAD (153 atoms): 6,309 s on 16 vCPUs (AMD EPYC).", "anneals by molecular dynamics, and relaxations with a learned potential, and not DFT (150 atoms): 49 s on one shared H100.", "relaxations with a learned potential, and not DFT (150 atoms): 2 s on one shared H100.", "rev-vdW-DF2 relaxation of a slab in our DFT code, 4 runs (150 atoms): 393 to 1,062 s each on 16 vCPUs (AMD EPYC, Intel Xeon).", "a run of our DFT code that needed more memory, 3 runs (150 to 174 atoms): 396 to 640 s each on 16 vCPUs (AMD EPYC, Intel Xeon).", "rev-vdW-DF2 single point on a slab in our DFT code, with a search for lower electronic states, 3 runs (150 to 174 atoms): 232 to 579 s each on 32 vCPUs (AMD EPYC, Intel Xeon).", "a search for a fragment's poses with the learned potential PET-MAD (174 atoms): 3,253 s on 16 vCPUs (Intel Xeon).", "a search for a step's saddles with the learned potential PET-MAD (174 atoms): 2,389 s on 16 vCPUs (AMD EPYC).", "rev-vdW-DF2 search for a saddle and its ends in our DFT code, with the learned potential PET-MAD choosing the steps (174 atoms): 3,578 s on 16 vCPUs (Intel Xeon).", "r²SCAN+rVV10 single point on a slab in our DFT code, with a search for lower electronic states, 2 runs (150 to 174 atoms): 415 to 799 s each on 16 vCPUs (Intel Xeon).", "optB88-vdW single point on a slab in our DFT code, with a search for lower electronic states, 2 runs (150 to 174 atoms): 139 to 314 s each on 16 vCPUs (Intel Xeon).", "RPBE single point on a slab in our DFT code, with a search for lower electronic states, 2 runs (150 to 174 atoms): 112 to 275 s each on 16 vCPUs (Intel Xeon).", "rev-vdW-DF2 single point on a slab in our DFT code, with a search for lower electronic states (150 atoms): 130 s on 16 vCPUs (Intel Xeon).", "rev-vdW-DF2 force constants of an adsorbate by finite differences in our DFT code, 4 runs (174 atoms): 1,387 to 1,798 s each on 16 vCPUs (AMD EPYC)."]}